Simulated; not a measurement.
{"formula": "Au5GaAl", "space_group": "Imma", "property": "plasma frequency and Fermi velocity", "method": {"name": "r²SCAN", "program": "The DFT code and BoltzTraP2 26.3.1", "known_error": "In our tests on 28 metals, its plasma frequencies missed the measured ones by 13% in the median and were mostly too high, most of all in the magnets Fe and FeSn, at 1.7 and 2.6 times the measured."}, "notes": ["BoltzTraP2 interpolated the bands from 7406 irreducible k-points. The sums over the Fermi surface are at 300 K, without spin–orbit coupling. The plasma frequency is Drude's, unscreened. All electrons are taken to have one mean free path λ, which isn't calculated. Correlations that make electrons heavier are left out."], "structure": {"cell": {"a": 6.133, "b": 7.714, "c": 10.988}, "sites": [["Au", "4e", 0, 0.25, 0.053], ["Au", "16j", 0.2361, 0.0466, 0.6197], ["Ga", "4c", 0.25, 0.25, 0.25], ["Al", "4e", 0, 0.25, 0.7561]], "relaxed_in": "r²SCAN", "starting_structure": "a calculated one from the Alexandria database"}, "values": {"plasma_frequency_eV": 5.81, "rms_fermi_velocity_1e5_m_per_s": 8.66, "resistivity_times_mean_free_path_1e-16_ohm_m2": 13.4, "lowest_plasma_frequency_eV": 5.71, "highest_plasma_frequency_eV": 5.94, "resistivity_times_mean_free_path_along_best_axis_1e-16_ohm_m2": 12.8, "resistivity_times_mean_free_path_along_worst_axis_1e-16_ohm_m2": 13.8}, "ground_state": {"method": "r²SCAN", "program": "dft", "energy_above_hull_meV_per_atom": 66, "magnetic_order": "none"}, "notes_on_the_results": {"notes": ["The plasma frequency is 5.94 eV along a, 5.78 along b and 5.71 along c, with a root mean square of 5.81. On their own k-mesh, these sums have 0.32 states per eV and atom at the Fermi level.", "The resistivity times λ is 12.8 × 10⁻¹⁶ Ω m² along a, 13.6 along b and 13.8 along c, with a harmonic mean of 13.4."]}, "run_times": {"this_property": ["r²SCAN single point with band energies, 24 runs (14 atoms, 192 k-points): from 14 s (bands at 54 k-points) to 1.8 min (bands at 741 k-points) on 16 vCPUs, summing to 18 min.", "BoltzTraP2, band interpolation and Boltzmann transport, 5 runs (14 atoms): from 10 s (8 bands, 54 irreducible k-points) to 54 s (7 bands, 2,432 irreducible k-points) on 4 vCPUs (AMD EPYC), summing to 1.9 min.", "BoltzTraP2, band interpolation and Boltzmann transport (14 atoms, 8 bands, 7,406 irreducible k-points): 3.6 min on 32 vCPUs (AMD EPYC).", "Together these used 6.8 vCPU-hours."]}}